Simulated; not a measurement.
{"formula": "Cr5Rh6Sb", "space_group": "C2/m", "property": "electric field gradients and quadrupole couplings", "method": {"name": "r²SCAN", "program": "dft", "known_error": "In our tests on 74 crystals, none a known magnet or with a U, 83 quadrupole couplings lay typically 10% from the measured ones, but small ones can be far off, and in four salts with nearly degenerate d orbitals Fe's Mössbauer splittings were mostly 1.6 to 3 times too large."}, "notes": ["The gradients are for atoms at rest. Vzz is the tensor's principal value of largest size. A coupling is the size of eQVzz/h, for the isotope's tabulated quadrupole moment Q (Stone, IAEA, INDC(NDS)-0833, 2021). A site's number counts its element's sites in the structure's order.", "Spin–orbit coupling is left out, which can move the gradients at and beside Sb. In our tests it moved some heavy elements' by next to nothing, and Bi's in Bi₂Se₃ by over half.", "The gradients are those of the magnetic state, whose order, uneven filling of the orbitals or slight distortion can give a site a gradient or an asymmetry that the structure's symmetry forbids. Where it makes a site's atoms differ, the largest is given. An NQR line leaves out the hyperfine field of that order, which would split it.", "The remaining notes are on the crystal's structure and ground state.", "r²SCAN can give a metal moments that are too large, or that the real one lacks, and can choose the wrong order.", "r²SCAN's large moments on Cr made several metals' volumes over 5% too large in our tests."], "caution": "The crystal's structure or ground state is in some doubt; see the notes after the results.", "structure": {"cell": {"a": 13.335, "b": 5.582, "c": 4.576, "beta": 94.39}, "sites": [["Cr", "2a", 0, 0, 0], ["Cr", "4i", 0.1682, 0, 0.6606], ["Cr", "4i", 0.3274, 0, 0.3488], ["Rh", "4h", 0, 0.2439, 0.5], ["Rh", "8j", 0.168, 0.2472, 0.1599], ["Sb", "2b", 0, 0.5, 0]], "relaxed_in": "r²SCAN", "starting_structure": "a calculated one from the Alexandria database"}, "values": {"sites": {"Cr1": {"Vzz_1e21_V_per_m2": 2.12, "asymmetry": 0.57, "isotope": "53Cr", "quadrupole_coupling_size_MHz": 7.69, "highest_NQR_line_MHz": 4.05}, "Cr2": {"Vzz_1e21_V_per_m2": -0.94, "asymmetry": 0.53, "isotope": "53Cr", "quadrupole_coupling_size_MHz": 3.41, "highest_NQR_line_MHz": 1.78}, "Cr3": {"Vzz_1e21_V_per_m2": 0.84, "asymmetry": 0.18, "isotope": "53Cr", "quadrupole_coupling_size_MHz": 3.05, "highest_NQR_line_MHz": 1.54}, "Rh1": {"Vzz_1e21_V_per_m2": 4.33, "asymmetry": 0.37}, "Rh2": {"Vzz_1e21_V_per_m2": 4.12, "asymmetry": 0.58}, "Sb": {"Vzz_1e21_V_per_m2": 1.34, "asymmetry": 0.01, "Vzz_axis": "at 48° to its shortest bond (to Rh)", "isotope": "121Sb", "quadrupole_coupling_size_MHz": 17.6, "highest_NQR_line_MHz": 5.28}}}, "ground_state": {"method": "r²SCAN", "program": "dft", "energy_above_hull_meV_per_atom": 0, "magnetic_order": "antiferromagnetic"}, "notes_on_the_results": {"notes": ["By Löwdin's projections, Sb's p orbital along the axis of Vzz holds 1.15 electrons, and the two across it 1.14 each on average. These counts move charge from anions to cations, so they compare only between sites with like neighbours, and to about 0.03 electron. In our tests an imbalance of under 0.2 electron followed the gradient poorly.", "At Cr1, Cr2, Cr3, Rh1 and Rh2, a coarser mesh of k-points may change the gradient by up to a quarter, or by 0.04 × 10²¹ V/m² where it is small.", "The remaining notes are on the crystal's structure and ground state.", "The crystal's relaxation began in space group Immm with 12 atoms in the primitive cell, and didn't keep that symmetry.", "Against the structure on which the magnetic orders were first compared, the lowest one's relaxation strains the crystal by up to 14.9% and shifts atoms by up to 0.10 Å."]}, "run_times": {"this_property": ["r²SCAN single point with electric field gradients, 2 runs (24 atoms, spin-polarised): 1.8 min (576 k-points) and 2.2 min (288 k-points) on 16 vCPUs (AMD EPYC).", "r²SCAN single point (24 atoms, 288 k-points, spin-polarised): 1.8 min on 16 vCPUs (AMD EPYC).", "Together these used 93 vCPU-minutes."]}}